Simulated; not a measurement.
{"formula": "Li4TiTcO6", "space_group": "C2", "property": "magnetic ordering temperature, exchange couplings and magnons", "method": {"name": "r²SCAN fit to collinear orders' energies, with a classical Monte Carlo", "program": "The DFT code and UppASD 6.0.2", "known_error": "On insulators in our tests, it came within a quarter of the measured ordering temperature for 8 of 17, and was mostly too high."}, "notes": ["The couplings are from the energies of collinear orders, with the relaxed crystal held. 10 runs were made, in cells of up to 24 atoms. The k-meshes have 42 to 48 points.", "They are fitted to E = −Σ J e·e over pairs of unit vectors, so a positive J favours parallel spins. There are 5 couplings, out to 6.6 Å, which take in those of longer bonds. They have as many terms as there are energies, so nothing tests the fit.", "The magnons are from linear spin-wave theory without anisotropy.", "The Curie–Weiss temperature is much rougher than an ordering temperature, and can have the wrong sign where couplings compete.", "A coupling's neighbours are the number of such pairs that an atom of its first site has, on average.", "With the same couplings, quantum spins S would have mean-field and Curie–Weiss temperatures (S + 1)/S times as large as these classical ones.", "The remaining notes are on the crystal's structure and ground state.", "r²SCAN can choose the wrong magnetic order, or give one to a crystal that really has none."], "caution": "The crystal's structure or ground state is in some doubt; see the notes after the results.", "structure": {"cell": {"a": 5.096, "b": 8.808, "c": 5.1, "beta": 109.64}, "sites": [["Li", "2a", 0, 0, 0], ["Li", "2a", 0, 0.3178, 0], ["Li", "2a", 0, 0.6565, 0], ["Li", "2b", 0, 0.1583, 0.5], ["Ti", "2b", 0, 0.4906, 0.5], ["Tc", "2b", 0, 0.8254, 0.5], ["O", "4c", 0.2276, 0.6551, 0.7343], ["O", "4c", 0.242, 0.4854, 0.27], ["O", "4c", 0.2473, 0.3357, 0.7312]], "relaxed_in": "r²SCAN", "starting_structure": "a calculated one from the Open Quantum Materials Database"}, "values": {"neel_temperature_K": 17, "mean_field_temperature_K": 22, "curie_weiss_temperature_K": -4.5, "model_keeps_the_order": true, "magnon_bandwidth_meV": 4.6, "fastest_magnon_speed_km_per_s": 1.9, "slowest_magnon_speed_km_per_s": 1.0, "mean_spins_with_what_they_induce_μB": {"Tc": 3.0}, "chief_couplings": [{"pair": "Tc–Tc", "distance_Å": 5.09, "neighbours": 4, "spins": "parallel", "J_meV": 0.4}, {"pair": "Tc–Tc", "distance_Å": 5.09, "neighbours": 2, "spins": "parallel", "J_meV": 0.35}, {"pair": "Tc–Tc", "distance_Å": 5.09, "neighbours": 2, "spins": "opposed", "J_meV": -0.22}, {"pair": "Tc–Tc", "distance_Å": 5.87, "neighbours": 2, "spins": "opposed", "J_meV": -1.03}, {"pair": "Tc–Tc", "distance_Å": 6.57, "neighbours": 4, "spins": "opposed", "J_meV": -0.24}]}, "ground_state": {"method": "r²SCAN", "program": "dft", "energy_above_hull_meV_per_atom": 18, "magnetic_order": "antiferromagnetic"}, "notes_on_the_results": {"notes": ["All of one atom's couplings add up to: Tc +5.75 meV. In such a sum each counts as positive where it favours this order. In the model, parallel spins lie 3.5 meV per spin above this order, with the structure held.", "In the model this order is stable against every small turn, so no spiral, canting or other order lies lower.", "The remaining notes are on the crystal's structure and ground state.", "Without a U, the gap in r²SCAN of a compound with moments on an open d shell can be several times too narrow."]}, "run_times": {"this_property": ["r²SCAN single point, 6 runs (24 atoms, spin-polarised): from 40 s to 53 s (both of those: 48 k-points) on 4 vCPUs (Intel Xeon), summing to 4.8 min.", "r²SCAN single point, 4 runs (24 atoms, 48 k-points, spin-polarised): 13 to 24 s each on 16 vCPUs (Intel Xeon), summing to 66 s.", "UppASD, classical Heisenberg Monte Carlo temperature scan with the model's ground state and spin waves (2 spins and 14 couplings per cell, supercells of some thousands of spins): 14 s on 16 vCPUs (Intel Xeon).", "Together these used 41 vCPU-minutes."]}}